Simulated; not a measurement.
{"formula": "Na3YBi2Se6", "space_group": "C2/m", "property": "Bader charges", "method": {"name": "r²SCAN+rVV10, with Bader's analysis of the density", "program": "our DFT code", "known_error": "In our tests on over 100 crystals, our DFT code's and VASP's mean charges of an element differed by 0.01 e in the median, and by about 0.3 e at most, in perchlorates, where our DFT code's match a calculation with all the electrons."}, "notes": ["A Bader charge is not an oxidation state: in a salt it's usually smaller, and in an alloy it also counts how the atoms share the space.", "Our own script averages the atoms' charges, and gives any maximum of the density on a bond between two like atoms of a non-metal or metalloid to those atoms.", "The values leave out spin–orbit coupling.", "The remaining notes are on the crystal's structure and ground state.", "Without spin–orbit coupling, the gap in r²SCAN+rVV10 of a compound of Pb, Bi or Po can be far wider than the real one, as it is in PbTe and Bi₂Te₃.", "With spin–orbit coupling a gap in r²SCAN+rVV10 is usually too narrow, so it needn't be nearer the real one than the gap without."], "structure": {"cell": {"a": 7.217, "b": 12.501, "c": 7.323, "beta": 109.16}, "sites": [["Na", "2a", 0, 0, 0], ["Na", "4g", 0, 0.3284, 0], ["Y", "2d", 0, 0.5, 0.5], ["Bi", "4h", 0, 0.1659, 0.5], ["Se", "4i", 0.2529, 0, 0.7397], ["Se", "8j", 0.2428, 0.3365, 0.7381]], "relaxed_in": "r²SCAN+rVV10", "starting_structure": "a calculated one from the Alexandria database"}, "values": {"mean_charges_e": {"Na": 0.86, "Y": 1.97, "Bi": 1.2, "Se": -1.16}, "mean_basin_volumes_Å3": {"Na": 9.6, "Y": 15.3, "Bi": 23.1, "Se": 36.9}}, "ground_state": {"method": "r²SCAN+rVV10", "program": "our DFT code", "energy_above_hull_meV_per_atom": 2, "magnetic_order": "none"}, "run_times": {"this_property": ["Our DFT code, r²SCAN+rVV10 single point with Bader charges (12 atoms, 5×5×5 k-mesh): 6 s on 16 vCPUs (AMD EPYC)."]}}